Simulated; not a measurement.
{"formula": "MgSn(BO3)2", "space_group": "R-3", "property": "point defect", "of": {"defect": "Sb on Sn's site"}, "method": {"name": "HSE06 supercell at one k-point, with the atoms held where r²SCAN left them after a search in PBEsol, and corrected for its size", "program": "VASP 6.6.1, with our DFT code for the band gap and the permittivities, and pydefect 0.10.1 for the correction", "known_error": "Twenty donors' levels were 0.13 eV from measured ones on average, but the eight deeper than 0.1 eV were 0.3 off and the worst 1.2."}, "notes": ["Charges from +1 to −1 were calculated, in a supercell of 110 atoms whose images lie 10.3 Å apart. There, at one mean-value k-point, away from Γ, VASP relaxed eleven defect structures with PBEsol, and then, with r²SCAN, the best at each charge that the defect held. A relaxation stops, often at its first step in the second functional, once it is predicted to gain under 4 meV more in the first or 8 meV in the second, and that gain is counted. One that runs out of steps may have up to 50 meV left. The size correction (after Kumagai and Oba) uses a static permittivity of 7.4 to 8.4 by axis.", "VASP then ran HSE06 on three of the defect's structures and on the perfect cell, with the atoms held. Those are the states that were stable in r²SCAN or might become so, and the hybrid hasn't tested any other charge. The valence-band top is the perfect cell's highest level, moved by r²SCAN's step from its k-point to the true top, and the gap of 5.8 eV is HSE06's by our DFT code. These values leave out spin–orbit coupling, which hardly changes the ground state's gap.", "Only the nearest neighbours are listed, so longer bonds may be left out.", "The remaining notes are on the crystal's structure and ground state.", "The gap in r²SCAN is typically 20 to 30% too narrow, by our tests."], "caution": "Some of these results are doubtful; see the notes after them.", "structure": {"cell": {"a": 4.715, "c": 14.937}, "sites": [["Mg", "3a", 0, 0, 0], ["Sn", "3b", 0, 0, 0.5], ["B", "6c", 0, 0, 0.248], ["O", "18f", 0.0024, 0.2932, 0.2485]], "relaxed_in": "r²SCAN", "starting_structure": "a calculated one from the Materials Project"}, "values": {"host_band_gap_eV": 5.84, "stable_charges": [1, -1], "transition_levels": [{"charges": "+1/-1", "above_valence_band_eV": 4.04, "below_conduction_band_eV": 1.8}]}, "ground_state": {"method": "r²SCAN", "program": "our DFT code", "energy_above_hull_meV_per_atom": 0, "magnetic_order": "none"}, "notes_on_the_results": {"notes": ["As the Fermi level rises through the gap, the defect's charge goes from +1 to −1. (+1/−1) lies 4.04 eV above the valence-band top and 1.80 eV below the conduction-band bottom. It takes more than one electron at once (negative U), and there the charge 0 lies 0.18 eV higher.", "Counting from the valence-band top, the study from r²SCAN's energies, in the same gap, has (+1/−1) at 4.05 eV.", "At a charge of +1, it has 6 O at 2.00 Å, where Sn had 6 O at 2.07 Å. At a charge of −1, it has 6 O at 2.26 Å, where Sn had 6 O at 2.07 Å.", "HSE06 often makes so wide a gap too narrow, by a few tenths of an eV or, in the widest, by over 2 eV, so levels may lie further from one edge or both than is given, and one just inside the true gap may be missed."]}, "run_times": {"this_property": ["Our DFT code, r²SCAN single point (10 atoms, 100 k-points): 6 s on 4 vCPUs (AMD EPYC).", "Our DFT code, HSE06 single point with band energies (10 atoms, 4×4×4 k-mesh, bands at 1 k-point): 15 s on 16 vCPUs (AMD EPYC).", "Our DFT code, r²SCAN single point with band energies (10 atoms, 200 k-points, bands at 4 k-points): 8 s on 4 vCPUs (AMD EPYC).", "Our DFT code, r²SCAN DFPT Γ-point phonons, permittivity and Born charges with their ground state (10 atoms, 100 k-points, further k-points of its own for the field's response): 16 s on 16 vCPUs (AMD EPYC).", "pydefect, finite-size charge corrections, 12 runs: 2 to 4 s each on 4 vCPUs, summing to 27 s.", "Its runs, timed or not, include those on the perfect crystal, and the semilocal search for the defect's structures."]}}